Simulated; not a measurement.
{"formula": "NpH3F9", "space_group": "Cc", "property": "magnetic ground state among collinear orders", "method": {"name": "r²SCAN+rVV10", "program": "dft", "known_error": "On compounds of Ce, Yb and the actinides in our tests, it told rightly whether a magnet has a net moment or is an antiferromagnet in 29 of 41, and gave moments to 30 of 43 that have no magnetic order."}, "notes": ["The moments are spins alone, and a site's is that within a sphere whose radius is about 0.4 of its atom's shortest bond.", "A label such as F1 counts that element's sites, in the structure's order.", "The values with spin–orbit coupling rest on a further run, with no atom moved and the spins started along c. All the others leave it out. A small change in an actinide's spin doesn't show that the coupling matters little.", "A partly filled 5f shell has several states in r²SCAN, and a calculation can end in one that is up to 0.1 eV per atom above the lowest, with another gap and another ranking of the magnetic orders.", "The moments on neptunium are the spins alone, without the orbital moment, which opposes the spin and is usually as large or larger. The real moments on neptunium, and their order, may be quite different, or they may vanish.", "This is the lowest state found from 14 collinear starts.", "r²SCAN puts the filled 5f levels of neptunium too high and the empty ones too low, so the real gap may be much wider than r²SCAN's, as it was by 1.5 to 2 eV in our tests of three dioxides.", "With spin–orbit coupling a gap in r²SCAN+rVV10 is usually too narrow, so it needn't be nearer the real one than the gap without."], "caution": "Some of these results are doubtful; see the notes after them.", "values": {"magnetic_order": "ferromagnetic", "kind_of_order_is_decided_in_this_method": false, "net_moment_μB_per_formula_unit": 1.0, "magnetisation_T": 0.064, "site_moments_μB": {"Np": 0.97, "F1": -0.04, "F2": -0.04, "F3": -0.04, "F7": -0.04, "F8": -0.04, "F9": -0.04}, "with_spin_orbit": {"sizes_of_spin_moments_μB": {"Np": 0.9}, "net_spin_moment_μB_per_formula_unit": 0.94}, "without_it_on_the_same_k_points": {"sizes_of_spin_moments_μB": {"Np": 0.97}, "net_spin_moment_μB_per_formula_unit": 1.0}}, "structure": {"cell": {"a": 12.745, "b": 7.633, "c": 8.943, "beta": 122.53}, "sites": [["Np", "4a", 0, 0.2478, 0], ["H", "4a", 0.2228, 0.2305, 0.6483], ["H", "4a", 0.248, 0.0348, 0.5072], ["H", "4a", 0.2529, 0.1989, 0.8967], ["F", "4a", 0.0058, 0.3384, 0.2132], ["F", "4a", 0.119, 0.057, 0.1458], ["F", "4a", 0.1394, 0.4046, 0.0515], ["F", "4a", 0.2314, 0.1603, 0.5055], ["F", "4a", 0.2165, 0.2895, 0.7398], ["F", "4a", 0.2758, 0.1458, 1.0106], ["F", "4a", 0.3615, 0.4126, 0.4452], ["F", "4a", 0.3819, 0.0596, 0.3569], ["F", "4a", 0.4962, 0.344, 0.2886]], "relaxed_in": "r²SCAN+rVV10", "starting_structure": "a calculated one from the Alexandria database"}, "ground_state": {"method": "r²SCAN+rVV10", "program": "dft", "energy_above_hull_meV_per_atom": 28}, "notes_on_the_results": {"notes": ["The lowest orders that were compared lie within 1 meV per magnetic atom of each other, so in this method the crystal would order only below about 10 K, if at all, unless other pairs of spins couple more strongly.", "The magnetic order is undecided, since the lowest states are too close to rank with confidence. One of them has opposed spins and no net moment, and the values are for another."]}}